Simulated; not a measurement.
{"formula": "Li3InBr6", "space_group": "C2/c", "property": "Bader charges", "method": {"name": "r²SCAN+rVV10, with Bader's analysis of the density", "program": "our DFT code", "known_error": "In our tests on over 100 crystals, our DFT code's and VASP's mean charges of an element differed by 0.01 e in the median, and by about 0.3 e at most, in perchlorates, where our DFT code's match a calculation with all the electrons."}, "notes": ["A Bader charge is not an oxidation state: in a salt it's usually smaller, and in an alloy it also counts how the atoms share the space.", "Our own script averages the atoms' charges, and gives any maximum of the density on a bond between two like atoms of a non-metal or metalloid to those atoms.", "The remaining notes are on the crystal's structure and ground state.", "The gap of a halide in r²SCAN+rVV10 is typically 25 to 35% too narrow, by our tests."], "structure": {"cell": {"a": 6.699, "b": 11.599, "c": 12.857, "beta": 100.45}, "sites": [["Li", "4e", 0, 0.5905, 0.25], ["Li", "8f", 0.2395, 0.4202, 0.4995], ["In", "4c", 0.25, 0.25, 0], ["Br", "8f", 0.1193, 0.2525, 0.6204], ["Br", "8f", 0.1278, 0.4162, 0.1232], ["Br", "8f", 0.1336, 0.0852, 0.1219]], "relaxed_in": "r²SCAN+rVV10", "starting_structure": "a calculated one from the Materials Project"}, "values": {"mean_charges_e": {"Li": 0.91, "In": 1.53, "Br": -0.71}, "mean_basin_volumes_Å3": {"Li": 3.9, "In": 14.9, "Br": 36.4}}, "ground_state": {"method": "r²SCAN+rVV10", "program": "our DFT code", "energy_above_hull_meV_per_atom": 3, "magnetic_order": "none"}, "run_times": {"this_property": ["Our DFT code, r²SCAN+rVV10 single point with Bader charges (20 atoms, 108 k-points): 11 s on 16 vCPUs (AMD EPYC)."]}}